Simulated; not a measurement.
{"formula": "TiNbCo2", "space_group": "P4/mmm", "property": "plasma frequency and Fermi velocity", "method": {"name": "r²SCAN", "program": "The DFT code and BoltzTraP2 26.3.1", "known_error": "In our tests on 28 metals, its plasma frequencies missed the measured ones by 13% in the median and were mostly too high, most of all in the magnets Fe and FeSn, at 1.7 and 2.6 times the measured."}, "notes": ["BoltzTraP2 interpolated the bands from 324 irreducible k-points. The sums over the Fermi surface are at 300 K, without spin–orbit coupling. The plasma frequency is Drude's, unscreened. All electrons are taken to have one mean free path λ, which isn't calculated. Correlations that make electrons heavier are left out.", "These are the figures of the magnetic order that is given, and can change much with that order.", "The remaining notes are on the crystal's structure and ground state.", "r²SCAN puts the magnetic metals Cr, Fe and Co too low in energy beside many of their compounds, so one that has been made can seem unstable, most of all where that element is among its competing phases.", "r²SCAN can give a metal moments that are too large, or that the real one lacks, and can choose the wrong order."], "values": {"plasma_frequency_eV": 4.08, "rms_fermi_velocity_1e5_m_per_s": 3.65, "resistivity_times_mean_free_path_1e-16_ohm_m2": 13.0, "lowest_plasma_frequency_eV": 4.02, "highest_plasma_frequency_eV": 4.11, "resistivity_times_mean_free_path_along_best_axis_1e-16_ohm_m2": 12.6, "resistivity_times_mean_free_path_along_worst_axis_1e-16_ohm_m2": 13.2, "spin_polarisation_of_current_percent": 27}, "structure": {"cell": {"a": 3.032, "c": 6.087}, "sites": [["Ti", "1a", 0, 0, 0], ["Nb", "1b", 0, 0, 0.5], ["Co", "2h", 0.5, 0.5, 0.2388]], "relaxed_in": "r²SCAN", "starting_structure": "a calculated one from the Alexandria database"}, "ground_state": {"method": "r²SCAN", "program": "dft", "energy_above_hull_meV_per_atom": 8, "magnetic_order": "ferromagnetic"}, "notes_on_the_results": {"notes": ["The plasma frequency is 4.11 eV in the ab plane and 4.02 along c, with a root mean square of 4.08.", "The resistivity times λ is 13.2 × 10⁻¹⁶ Ω m² in the ab plane and 12.6 along c, with a harmonic mean of 13.0.", "The mean plasma frequency is 3.25 eV for the majority spin and 2.47 eV for the minority spin, which add in squares. In these sums the two spins have 0.55 and 0.12 states per eV and atom, with root-mean-square velocities of 3.21 and 5.18 × 10⁵ m/s. With one relaxation time, the current's spin polarisation is 27%, in favour of the majority spin."]}, "run_times": {"this_property": ["r²SCAN single point with band energies, 3 runs (4 atoms, 3,872 k-points, spin-polarised): from 12 s (bands at 126 k-points) to 13 s (bands at 320 k-points) on 16 vCPUs (AMD EPYC), summing to 38 s.", "BoltzTraP2, band interpolation and Boltzmann transport, 2 runs (4 atoms, 8 bands): 11 s (126 irreducible k-points) and 12 s (324 irreducible k-points) on 4 vCPUs (AMD EPYC).", "Together these used 12 vCPU-minutes."]}}